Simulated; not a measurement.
{"material": "amorphous Al₄₀Si₃₀Mg₂₃P₇ oxide", "nominal_atomic_percent": {"Al": 15.36, "Mg": 8.83, "O": 61.61, "P": 2.69, "Si": 11.52}, "how_its_cells_were_made": "The learned potential PET-MAD-S 1.6 cooled 6 melts of about 100 atoms (starting temperature 3500 to 4000 K) at 76 to 89 K/ps, with its pressure corrected to DFT's, to 45% of their starting temperature, and then to 300 K in a few ps. VASP, in r²SCAN+rVV10 without spin, then relaxed each glass's atoms and volume at 0 K. Springs kept the hot anions from pairing. So fast a quench leaves more disorder than a real glass has, and the composition may really crystallise or unmix.", "cell": "Number 2 of 6. One cell's values scatter about the glass's.", "atoms_in_the_cell": {"Al": 16, "Mg": 9, "O": 62, "P": 2, "Si": 12}, "structure": {"method": "A learned potential's quench, last relaxed in r²SCAN+rVV10 by our DFT code.", "cubic_cell_side_angstrom": 10.59, "positions_angstrom": {"Al": [[8.13, 4.56, 4.73], [1.86, 9.91, 6.05], [4.48, 8.47, 5.6], [5.78, 10.28, 10.57], [5.22, 5.18, 8.98], [5.2, 9.53, 2.57], [7.79, 4.18, 7.47], [7.67, 2.46, 10.15], [4.03, 3.64, 3.74], [3.73, 9.86, 8.45], [7.54, 7.89, 5.42], [9.92, 7.89, 1.03], [5.45, 3.12, 5.93], [0.87, 7.64, 3.86], [0.86, 9.64, 9.01], [9.39, 1.36, 1.5]], "Mg": [[0.09, 4.67, 1.11], [9.35, 9.93, 6.67], [10.22, 2.25, 8.23], [2.95, 7.19, 10.16], [8.29, 5.79, 9.98], [0.72, 10.21, 2.83], [2.63, 3.92, 10.36], [6.34, 2.0, 3.07], [6.84, 8.47, 8.23]], "O": [[8.91, 5.29, 2.41], [0.43, 4.01, 7.9], [2.75, 1.86, 0.46], [7.18, 7.41, 9.96], [0.74, 3.14, 10.32], [10.0, 6.36, 0.18], [7.86, 4.11, 0.36], [9.8, 1.32, 6.47], [5.07, 2.3, 4.49], [3.99, 5.23, 2.91], [4.39, 3.62, 9.47], [3.05, 7.14, 1.51], [6.91, 5.14, 8.61], [1.74, 6.19, 3.44], [6.61, 10.49, 3.04], [8.5, 7.9, 2.11], [0.61, 9.53, 7.28], [3.58, 7.01, 5.44], [0.52, 0.82, 1.21], [6.53, 6.28, 1.73], [5.53, 2.47, 7.49], [5.29, 9.42, 9.09], [9.25, 10.49, 2.52], [8.33, 9.35, 4.82], [0.51, 8.32, 2.24], [4.44, 5.9, 7.65], [7.25, 3.8, 3.28], [4.33, 4.43, 5.48], [7.64, 2.05, 1.51], [10.35, 6.95, 5.04], [8.25, 1.32, 4.36], [7.58, 6.47, 4.28], [0.93, 0.82, 9.19], [2.05, 5.55, 9.18], [3.45, 9.4, 6.76], [9.76, 3.06, 1.94], [1.31, 9.2, 4.55], [9.07, 1.18, 10.22], [8.27, 9.97, 8.32], [6.06, 1.55, 9.9], [8.84, 5.3, 6.5], [2.45, 8.97, 9.38], [0.28, 6.51, 7.7], [9.55, 3.54, 4.83], [2.36, 3.19, 4.04], [10.02, 9.21, 10.18], [0.33, 1.4, 4.05], [6.1, 8.25, 6.31], [2.13, 5.22, 6.66], [2.6, 0.83, 2.96], [4.83, 6.36, 10.27], [4.49, 2.69, 2.17], [7.46, 9.97, 0.26], [7.01, 3.87, 5.93], [2.27, 0.98, 5.68], [2.06, 4.86, 1.37], [5.47, 8.6, 1.08], [4.51, 9.07, 4.01], [3.74, 1.0, 8.76], [8.67, 7.8, 6.84], [4.59, 0.2, 1.35], [8.38, 2.94, 8.55]], "P": [[2.75, 5.9, 2.32], [1.23, 5.26, 7.91]], "Si": [[9.65, 1.97, 4.99], [3.67, 5.68, 6.27], [8.1, 10.44, 3.64], [1.95, 1.69, 4.29], [8.23, 3.71, 1.95], [4.87, 2.13, 8.89], [6.01, 7.19, 0.47], [9.77, 6.63, 6.48], [3.59, 1.44, 1.79], [8.67, 10.19, 9.86], [7.88, 6.53, 2.62], [1.18, 1.63, 0.0]]}}, "density": {"method": "The volume that VASP's r²SCAN+rVV10 gave after the learned potential's quench.", "known_error": "It was 4% from the measured density (root mean square) in 45 oxide glasses and dense films.", "g_per_cm3": 2.85}, "thermal_conductivity": {"method": "Calculated by the harmonic theory of Allen and Feldman, in r²SCAN+rVV10 without spin, by our plane-wave PAW DFT code. That relaxed the cell's atoms again at its volume, to 0.003 eV/Å, and found its force constants by perturbation theory, at 500 eV and Γ. They were interpolated to 4×4×4 wavevectors, with the long-ranged forces of the Born charges. A mode's diffusivity sums its couplings to the others by the heat flux, and we gave that sum's delta function a Gaussian's standard deviation of 1.5 meV, which is four spacings of the lower half of the modes. The modes have Bose–Einstein statistics, and the structure is frozen at every temperature. Anharmonicity, the long free paths of sound waves, any electrons' heat and a film's interfaces are left out.", "known_error": "It usually reads low, and it failed its check on films. For about 55 bulk oxide glasses at room temperature, it gave a median 0.8 of the measured value, and 0.65 to 1.1 for eight in ten. About a quarter of those were measured as diffusivities, which we multiplied by our own heat capacities. For 19 oxide and nitride films the median was 0.8 too, but that range was 0.5 to 1.6, and it predicted the changes between one laboratory's films no better than assuming none. In–Zn and In–Ga–Zn oxides read 0.45 to 0.75, and no oxide of Hf or Zr could be checked. Other temperatures are nearly unchecked, and the cold values can be much lower still, as Si₃N₄'s was at 100 K.", "at_300_k_w_per_m_k": 1.15, "along_x_y_and_z_at_300_k_w_per_m_k": [1.11, 1.14, 1.21], "by_temperature_w_per_m_k": {"100 K": 0.506, "150 K": 0.759, "200 K": 0.937, "250 K": 1.06, "300 K": 1.15, "400 K": 1.27, "500 K": 1.34, "600 K": 1.38}}, "dielectric_response": {"method": "Perturbation theory in r²SCAN+rVV10 by our DFT code, on a shifted 2×2×2 mesh, with the ions' part from the harmonic modes at Γ. One soft mode can dominate that part in a cell.", "known_error": "These weren't themselves checked against measurements. In 356 oxide cells both constants were a median 2% above those of a method in VASP, whose static constant erred by about 25% against measured oxides. That one was 1.6 to 1.8 times too high for five of nine films with much La or Zr, and only 0.4 to 0.6 of the four highest measured constants, those of Nb₂O₅, SrTa₂O₆, LaLuO₃ and a bismuth borate.", "electronic_dielectric_constant": 2.59, "static_dielectric_constant": 6.52, "mean_born_charges_e": {"Al": 2.71, "Mg": 2.07, "O": -1.71, "P": 3.43, "Si": 3.1}}, "run_times": ["r²SCAN+rVV10 relaxation, perturbation theory with a field and Allen–Feldman sums in our DFT code (101 atoms): 415 s on 16 vCPUs (AMD EPYC)."]}